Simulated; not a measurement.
{"formula": "Sr3Bi4", "space_group": "Cmcm", "property": "plasma frequency and Fermi velocity", "method": {"name": "r²SCAN+rVV10", "program": "The DFT code and BoltzTraP2 26.3.1", "known_error": "In our tests on 28 metals, its plasma frequencies missed the measured ones by 13% in the median and were mostly too high, most of all in the magnets Fe and FeSn, at 1.7 and 2.6 times the measured."}, "notes": ["BoltzTraP2 interpolated the bands from 10528 irreducible k-points. The sums over the Fermi surface are at 300 K, without spin–orbit coupling. The plasma frequency is Drude's, unscreened. All electrons are taken to have one mean free path λ, which isn't calculated. Correlations that make electrons heavier are left out."], "caution": "The crystal's structure or ground state is in some doubt; see the notes after the results.", "values": {"plasma_frequency_eV": 1.53, "rms_fermi_velocity_1e5_m_per_s": 3.45, "resistivity_times_mean_free_path_1e-16_ohm_m2": 77.9, "lowest_plasma_frequency_eV": 1.15, "highest_plasma_frequency_eV": 1.71, "resistivity_times_mean_free_path_along_best_axis_1e-16_ohm_m2": 65.1, "resistivity_times_mean_free_path_along_worst_axis_1e-16_ohm_m2": 127}, "structure": {"cell": {"a": 4.701, "b": 12.425, "c": 17.004}, "sites": [["Sr", "4c", 0, 0.0683, 0.25], ["Sr", "8f", 0, 0.3354, 0.0966], ["Bi", "4a", 0, 0, 0], ["Bi", "4c", 0, 0.7958, 0.25], ["Bi", "8f", 0, 0.3743, 0.6075]], "relaxed_in": "r²SCAN+rVV10", "starting_structure": "a calculated one from the Alexandria database"}, "ground_state": {"method": "r²SCAN+rVV10", "program": "dft", "energy_above_hull_meV_per_atom": 29, "magnetic_order": "none"}, "notes_on_the_results": {"notes": ["The plasma frequency is 1.71 eV along c, 1.67 along a and 1.15 along b, with a root mean square of 1.53. On their own k-mesh, these sums have 0.27 states per eV and atom at the Fermi level.", "The resistivity times λ is 65.1 × 10⁻¹⁶ Ω m² along a, 65.4 along c and 127 along b, with a harmonic mean of 77.9.", "The remaining notes are on the crystal's structure and ground state.", "Another structure of this formula, one built by analogy with a form of Sr₃As₄, in space group Fdd2, lies 6 meV per atom below the crystal.", "Spin–orbit coupling takes the ground state's density of states at the Fermi level from 0.27 to 0.35 per eV per atom."]}, "run_times": {"this_property": ["r²SCAN+rVV10 single point with band energies, 20 runs (14 atoms, 120 k-points): from 26 s (bands at 96 k-points) to 2.6 min (bands at 1,754 k-points) on 16 vCPUs, summing to 26 min.", "BoltzTraP2, band interpolation and Boltzmann transport, 5 runs (14 atoms, 6 bands): from 3 s (42 irreducible k-points) to 12 s (1,396 irreducible k-points) on 4 vCPUs (AMD EPYC), summing to 25 s.", "BoltzTraP2, band interpolation and Boltzmann transport, 2 runs (14 atoms, 6 bands): 72 s (3,855 irreducible k-points) and 6.5 min (10,528 irreducible k-points) on 32 vCPUs (AMD EPYC).", "Together these used 11 vCPU-hours."]}}